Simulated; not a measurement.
{"formula": "LiYW2O8", "space_group": "P2/c", "property": "band gap under pressure", "method": {"name": "r²SCAN, from cells of slightly less and more volume with the shape and atoms relaxed, at 0 K", "program": "dft", "known_error": "In our tests of r²SCAN on nine mostly stiff crystals without moments, the gap's dE/d ln V was on average 1.0 eV from the measured one and its dE/dP 7 meV per GPa, though a soft crystal's error per GPa can be many times that."}, "notes": ["The slopes leave out spin–orbit coupling, which can change them.", "The remaining notes are on the crystal's structure and ground state.", "In a wide-gap oxide of Ti, V, Nb, Ta, Mo or W, the gap in r²SCAN is typically 0 to 15% below the measured edge of absorption, by our tests."], "caution": "Some of these results are doubtful; see the notes after them.", "values": {"gap_slope_with_pressure_meV_per_GPa": -0.9, "gap_slope_with_log_volume_eV": 0.08, "least_direct_gap_slope_with_log_volume_eV": -0.13, "hydrostatic_bulk_modulus_GPa": 83.2}, "structure": {"cell": {"a": 4.973, "b": 5.891, "c": 10.895, "beta": 113.89}, "sites": [["Li", "2e", 0, 0.2466, 0.25], ["Y", "2f", 0.5, 0.8113, 0.25], ["W", "4g", 0.266, 0.3204, 0.018], ["O", "4g", 0.1489, 0.3923, 0.5954], ["O", "4g", 0.2256, 0.1309, 0.1363], ["O", "4g", 0.2861, 0.1334, 0.893], ["O", "4g", 0.3515, 0.4132, 0.387]], "relaxed_in": "r²SCAN", "starting_structure": "a calculated one from the Materials Project"}, "ground_state": {"method": "r²SCAN", "program": "dft", "energy_above_hull_meV_per_atom": 0, "band_gap_eV": 4.05, "band_gap_with_spin_orbit_eV": 4.03, "magnetic_order": "none"}, "notes_on_the_results": {"notes": ["With 2% less and more volume (steps of 0.02 in ln V), and the shape and atoms relaxed, the pressure changes by +1.69 and −1.64 GPa, which is a bulk modulus of 83.2 GPa. Each 1% of volume changes a by 0.12%, b by 0.75% and c by 0.33%, and the angles too.", "The r²SCAN gap changes by 0 meV when squeezed and by +3 meV when stretched, so dE/d ln V is 0.08 eV and dE/dP is −0.9 meV per GPa. The two sides differ, so that slope is rough.", "The least direct gap changes by +1 meV when squeezed and by −5 meV when stretched, so its dE/d ln V is −0.13 eV and its dE/dP is 1.6 meV per GPa. The two sides differ, so that slope is rough.", "A slope of under 1 eV in the volume is within the method's error, so even its sign is unsure."]}, "run_times": {"this_property": ["r²SCAN relaxation in a fixed cell, 7 runs (24 atoms, 140 k-points): from 27 s (4 steps) to 48 s (7 steps) on 16 vCPUs (AMD EPYC), summing to 3.9 min.", "r²SCAN single point with band energies, 3 runs (24 atoms, 36 k-points): from 9 s (bands at 57 k-points) to 12 s (bands at 61 k-points) on 16 vCPUs (AMD EPYC), summing to 31 s.", "Together these used 71 vCPU-minutes."]}}